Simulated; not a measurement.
{"material": "amorphous Zr₄₀Hf₃₂Al₂₈ oxide", "family": "amorphous high-κ oxides", "design": {"base": "Al", "second": "Hf", "second_percent": 32, "third": "Zr", "third_percent": 40, "fourth": null, "fourth_percent": 0, "nitrogen": 0}, "nominal_atomic_percent": {"Al": 9.79, "Hf": 11.19, "O": 65.03, "Zr": 13.99}, "method": "One cell of this glass, which learned potentials quenched from the melt and DFT then relaxed. One cell's values scatter about the glass's. Springs kept the hot anions from pairing. So fast a quench leaves more disorder than a real glass has, and the composition may really crystallise or unmix. VASP then calculated the cells in r²SCAN+rVV10 at one k-point, without spin. A cell counts as relaxed if no force is over 0.15 eV/Å. A learned potential proposes how the ions follow a strain or a field, and directions in which it slides are pinned. That can leave one cell's modulus a fifth too high. The moduli are Voigt's averages, an upper bound. Neighbours are counted within 1.32 times the cation's usual distance to its three nearest anions, and their means are over the cations. The mean bond length averages each kind of bond's median. The formation energy is from the elements' crystals and molecules, whose runs had their own cutoff and k-meshes, with no correction. The electrons' responses are plain r²SCAN's. The spectrum is of independent electrons on a finer mesh, with the empty bands raised by HSE06's shift. Tauc's line is fitted where α is 30,000 to 200,000 per cm, and no gap is given where it ends well below the cells' lowest transitions. The index is at 633 nm, from ε∞ in a finite field, with that spectrum's dispersion.", "check_against_measurements": {"summary": "Against measurements on dense films and bulk glasses of oxides and oxynitrides, this method's mean error, and its root-mean-square error in a change, were: density 1% low and 5% (45 cases); Young's modulus 18% low and 21% (29 cases); index 1% high and 3% (34 cases); dielectric constant κ 3% low and 37% (76 cases); Tauc gap 13% low and 23% (31 cases, and 1 with no value). Over amorphous materials of all sorts, they were 1% high and 2% for 50 bond lengths, and 1% high and 13% for 53 coordination numbers. No formation energy or thermal conductivity was compared.", "properties": {"density": {"bar": "met", "least_change_taken_as_resolved": "12%"}, "Young's modulus": {"bar": "missed, with an error in a change of 21% (23% among films), against a bar of 11% and 64% for predicting no change", "least_change_taken_as_resolved": "26%"}, "refractive index": {"bar": "missed, with an error in a change of 4.1% among films, against a bar of 3.5% and 19% for predicting no change", "least_change_taken_as_resolved": "7%"}, "dielectric constant κ": {"bar": "missed, with an error in a change of 37% (45% among films), against a bar of 15% and 90% for predicting no change", "least_change_taken_as_resolved": "57%"}, "Tauc gap": {"bar": "missed, with an error in a change of 23%, against a bar of 9% and 39% for predicting no change", "least_change_taken_as_resolved": "26%"}, "mean bond length": {"bar": "missed, with an error in a change of 2.7% among films, against a bar of 2% and 22% for predicting no change", "least_change_taken_as_resolved": "4%"}, "mean coordination number": {"bar": "missed, with an error in a change of 13% (15% among films), against a bar of 10% and 69% for predicting no change", "least_change_taken_as_resolved": "17%"}}}, "known_limit": "In the comparison with measurements, five of nine films with much La or Zr had a calculated κ of 1.6 to 1.8 times the measured one, though two of LaLuO₃ had a third too little. So a rise in κ that comes from adding either may not be real.", "atoms_in_the_cell": {"Al": 10, "Hf": 11, "O": 65, "Zr": 14}, "density_g_per_cm3": 6.241, "youngs_modulus_gpa": 147.133, "mean_coordination": 5.886, "mean_bond_length_angstrom": 2.05, "formation_energy_ev_per_atom": -3.568, "bulk_modulus_gpa": 135.456, "shear_modulus_gpa": 55.776, "failures": [], "structure_from_the_learned_potential": {"cubic_cell_side_angstrom": 10.669, "positions_angstrom": {"Al": [[6.246, 9.662, 5.875], [4.745, 9.335, 0.587], [1.198, 10.095, 4.004], [9.862, 10.123, 2.059], [7.091, 2.692, 10.187], [5.239, 2.004, 5.929], [1.928, 0.431, 1.152], [9.334, 4.171, 3.765], [6.653, 0.331, 1.695], [6.459, 3.03, 2.046]], "Hf": [[4.173, 0.361, 3.723], [1.423, 5.196, 2.089], [7.932, 7.743, 0.324], [3.755, 1.136, 9.061], [1.96, 8.677, 7.752], [5.013, 7.266, 8.203], [5.263, 4.119, 8.134], [6.888, 9.818, 8.993], [2.273, 7.783, 0.23], [3.36, 7.529, 4.62], [1.738, 5.128, 6.975]], "O": [[8.168, 3.185, 2.798], [9.077, 8.51, 1.858], [4.357, 3.121, 9.731], [4.287, 7.632, 0.839], [6.279, 1.765, 0.782], [6.276, 1.414, 3.223], [8.455, 0.639, 1.996], [5.09, 4.014, 2.495], [4.502, 6.44, 3.318], [2.235, 0.903, 2.874], [8.716, 7.916, 6.808], [6.497, 5.517, 4.567], [3.222, 7.749, 9.091], [7.61, 10.019, 4.677], [0.769, 6.886, 1.205], [8.511, 7.214, 4.313], [5.102, 3.795, 6.124], [0.838, 8.278, 9.476], [6.391, 7.846, 9.579], [0.809, 4.717, 8.926], [3.901, 2.272, 4.587], [0.794, 9.287, 2.397], [8.92, 4.424, 5.382], [1.736, 6.797, 3.538], [7.282, 3.546, 8.543], [5.786, 8.954, 7.431], [2.901, 5.321, 0.616], [5.485, 8.398, 4.749], [3.274, 4.851, 8.13], [6.18, 5.939, 7.202], [8.827, 3.047, 10.647], [2.523, 4.116, 3.365], [5.185, 5.642, 9.57], [0.144, 0.647, 1.012], [3.084, 5.604, 5.505], [6.738, 6.694, 1.61], [2.5, 10.626, 7.961], [0.102, 9.877, 7.361], [0.342, 8.652, 4.877], [6.769, 9.537, 0.648], [1.2, 3.35, 6.063], [10.151, 5.424, 2.884], [8.721, 8.924, 9.472], [5.076, 0.257, 5.514], [9.913, 2.477, 8.15], [9.194, 5.575, 7.68], [5.093, 1.869, 7.703], [4.987, 10.247, 2.103], [1.484, 0.718, 5.353], [2.619, 1.662, 0.101], [9.116, 6.307, 10.099], [4.932, 10.299, 9.73], [7.65, 10.426, 7.141], [0.86, 6.958, 7.178], [7.466, 1.111, 9.295], [2.932, 9.462, 4.137], [2.087, 2.365, 8.365], [10.535, 2.822, 3.448], [6.609, 4.152, 0.558], [10.001, 0.008, 3.816], [2.814, 9.69, 0.582], [0.746, 3.629, 0.833], [9.483, 1.116, 5.986], [7.054, 2.095, 5.687], [3.451, 7.932, 6.603]], "Zr": [[4.485, 4.56, 4.351], [10.486, 7.511, 3.173], [8.208, 1.247, 4.167], [1.751, 2.52, 4.326], [5.092, 5.55, 0.886], [9.535, 4.33, 9.165], [6.564, 7.192, 3.561], [0.806, 1.277, 7.217], [7.969, 6.005, 6.081], [9.429, 9.589, 5.819], [9.89, 2.383, 1.466], [9.846, 7.477, 8.501], [8.089, 1.771, 7.441], [2.368, 3.671, 9.949]]}}, "structure_relaxed_by_dft": {"cubic_cell_side_angstrom": 10.658, "positions_angstrom": {"Al": [[6.247, 9.654, 5.879], [4.738, 9.323, 0.583], [1.211, 10.078, 3.999], [9.853, 10.117, 2.052], [7.075, 2.69, 10.175], [5.227, 2.003, 5.925], [1.926, 0.429, 1.15], [9.309, 4.167, 3.758], [6.642, 0.324, 1.698], [6.438, 3.025, 2.043]], "Hf": [[4.18, 0.362, 3.726], [1.425, 5.194, 2.082], [7.924, 7.733, 0.32], [3.748, 1.14, 9.064], [1.969, 8.671, 7.747], [5.004, 7.259, 8.201], [5.26, 4.12, 8.121], [6.885, 9.811, 8.982], [2.264, 7.77, 0.241], [3.369, 7.522, 4.609], [1.732, 5.116, 6.967]], "O": [[8.141, 3.19, 2.796], [9.061, 8.51, 1.858], [4.359, 3.122, 9.732], [4.278, 7.626, 0.845], [6.273, 1.757, 0.783], [6.261, 1.408, 3.224], [8.446, 0.639, 1.999], [5.059, 4.001, 2.483], [4.514, 6.442, 3.308], [2.239, 0.898, 2.873], [8.691, 7.907, 6.796], [6.502, 5.503, 4.549], [3.224, 7.753, 9.088], [7.605, 10.011, 4.677], [0.743, 6.883, 1.212], [8.512, 7.199, 4.3], [5.106, 3.794, 6.111], [0.841, 8.256, 9.473], [6.38, 7.84, 9.578], [0.812, 4.724, 8.904], [3.898, 2.269, 4.585], [0.8, 9.281, 2.388], [8.923, 4.411, 5.386], [1.753, 6.785, 3.512], [7.276, 3.548, 8.535], [5.78, 8.946, 7.431], [2.884, 5.344, 0.607], [5.483, 8.395, 4.748], [3.277, 4.85, 8.111], [6.165, 5.928, 7.194], [8.809, 3.036, 10.633], [2.506, 4.107, 3.368], [5.173, 5.639, 9.561], [0.144, 0.648, 1.0], [3.086, 5.606, 5.497], [6.736, 6.679, 1.6], [2.487, 10.624, 7.963], [0.1, 9.842, 7.359], [0.365, 8.638, 4.871], [6.771, 9.53, 0.644], [1.209, 3.336, 6.056], [10.153, 5.408, 2.892], [8.711, 8.917, 9.459], [5.069, 0.255, 5.523], [9.909, 2.476, 8.147], [9.175, 5.572, 7.681], [5.07, 1.88, 7.696], [4.986, 10.225, 2.104], [1.485, 0.706, 5.345], [2.621, 1.666, 0.11], [9.115, 6.308, 10.094], [4.926, 10.29, 9.722], [7.647, 10.413, 7.131], [0.869, 6.95, 7.168], [7.45, 1.115, 9.278], [2.936, 9.448, 4.127], [2.086, 2.374, 8.36], [10.495, 2.803, 3.452], [6.597, 4.145, 0.557], [9.996, 0.001, 3.811], [2.814, 9.682, 0.573], [0.734, 3.632, 0.822], [9.479, 1.109, 5.982], [7.042, 2.085, 5.685], [3.452, 7.929, 6.597]], "Zr": [[4.48, 4.557, 4.346], [10.478, 7.501, 3.162], [8.209, 1.247, 4.167], [1.738, 2.509, 4.315], [5.082, 5.547, 0.886], [9.523, 4.331, 9.171], [6.569, 7.194, 3.548], [0.806, 1.266, 7.218], [7.955, 5.995, 6.076], [9.426, 9.572, 5.801], [9.875, 2.381, 1.459], [9.84, 7.478, 8.487], [8.084, 1.774, 7.433], [2.367, 3.675, 9.934]]}}, "run_times": ["melt and quench on the learned potential PET-MAD-S 1.6 (with VASP's single points, to correct its pressure), 6 runs (100 to 103 atoms): 8,563 to 9,561 s each on 4 vCPUs (AMD EPYC).", "r²SCAN+rVV10 relaxation in VASP, 6 runs (100 to 103 atoms): 291 to 661 s each on 16 vCPUs (AMD EPYC, Intel Xeon).", "r²SCAN response to a field in VASP, 4 runs (100 to 103 atoms): 1,400 to 1,988 s each on 16 vCPUs (AMD EPYC).", "r²SCAN+rVV10 force constants in VASP, 4 runs (100 to 103 atoms): 592 to 829 s each on 16 vCPUs (AMD EPYC, Intel Xeon).", "r²SCAN+rVV10 elastic constants in VASP, 6 runs (100 to 103 atoms): 756 to 1,063 s each on 16 vCPUs (AMD EPYC, Intel Xeon).", "HSE06 levels in VASP, 4 runs (100 to 103 atoms): 240 to 320 s each on 16 vCPUs (AMD EPYC).", "r²SCAN optical spectrum in VASP, 4 runs (100 to 103 atoms): 515 to 825 s each on 16 vCPUs (AMD EPYC, Intel Xeon)."]}